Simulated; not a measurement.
{"formula": "FeNiAl2", "space_group": "Fm-3m", "property": "magnetocrystalline anisotropy and orbital moments", "method": {"name": "r²SCAN with spin–orbit coupling, in the projected form, by second variation, summed by tetrahedra", "program": "dft", "known_error": "On 20 ferromagnetic metals in our tests, given their measured structures and orders, it had the measured easy direction for 16 and the anisotropy constant within a factor of two for 10, but another order can reverse its sign. r²SCAN has no unique form for spins that can tilt. On 60 random magnets with small cells, in the DFT code but with smearing, older PAW data and coarser k-meshes, the spin–orbit part in its multicollinear form, which we trust less, differed from the projected form's by a median of 21%, and had the other sign for 6. In the projected form, second variation came within 10% of self-consistent runs for 56 of the 58 of those that had both."}, "notes": ["The anisotropy is for 0 K, and includes the dipolar energy. We haven't tested the orbital moments against measurements.", "The remaining notes are on the crystal's structure and ground state.", "r²SCAN puts the magnetic metals Cr, Fe and Co too low in energy beside many of their compounds, so one that has been made can seem unstable, most of all where that element is among its competing phases.", "r²SCAN can give a metal moments that are too large, or that the real one lacks, and can choose the wrong order."], "caution": "The crystal's structure or ground state is in some doubt; see the notes after the results.", "values": {"anisotropy_constant_MJ_per_m3": -0.074, "anisotropy_energy_meV_per_magnetic_atom": -0.022, "easy_plane_at_right_angles_to": "c", "direction_is_clear_of_the_k_point_error": true, "orbital_moments_μB": {"spins along c": {"Fe": 0.031}, "spins along a": {"Fe": 0.029}}}, "structure": {"cell": {"a": 5.743}, "sites": [["Fe", "4a", 0, 0, 0], ["Ni", "4b", 0.5, 0.5, 0.5], ["Al", "8c", 0.25, 0.25, 0.25]], "relaxed_in": "r²SCAN", "starting_structure": "a calculated one from the Open Quantum Materials Database"}, "ground_state": {"method": "r²SCAN", "program": "dft", "energy_above_hull_meV_per_atom": 37, "magnetic_order": "antiferromagnetic"}, "notes_on_the_results": {"notes": ["In the calculated order, spins are opposed in 2/3 of the Fe–Fe pairs at 4.06 Å and in 1/3 at 5.74 Å. The real crystal's pattern can be another.", "Spin–orbit coupling is added to the collinear state by second variation. In r²SCAN the spin moments within atomic spheres are Fe ±1.51 μB.", "The spins lie in the plane at right angles to c. Along c they cost 0.0217 meV per magnetic atom more, so K = −0.074 MJ/m³, to within about 0.005 from the k-points and how they are summed. The order has less symmetry than the crystal, and this is for the domain whose spins are reversed by the shortest step along c and kept by that along a.", "In meV per magnetic atom, the energy along a less that along c is made of −0.0228 from spin–orbit coupling in second variation with smearing, −0.0013 from removing the smearing and +0.0023 from the dipolar fields between the atoms (without a sample's shape). Half the change in each element's spin–orbit energy is Fe −0.0333, Ni +0.0105, Al −0.0009. That splits what two elements cause together equally between them, and would add up to the first part if second order were exact.", "Orbital moments are means over a site's atoms, projected on orthogonalised (Löwdin) atomic orbitals, in second variation, and positive where parallel to the atom's spin.", "The dipolar part is summed over the spin density of the run without spin–orbit coupling. It leaves out each atom's field on itself, taking an atom to be all the points that lie nearest to it. With touching spheres as the atoms, it would be +0.0029 meV per magnetic atom, in place of +0.0023.", "In its projected form, r²SCAN sees the spin density only along the direction that is being tested, so a tilt of the spins away from that direction has no exchange field.", "The finest k-mesh has 1,960 points. The directions' energies are summed on it by tetrahedra, which have no smearing but converge more slowly with the k-mesh. The density, the spin and orbital moments and the elements' shares have a Gaussian smearing of 0.1 eV. The PAW data and the cutoff, of 561 eV, are the defaults of the DFT code.", "The remaining notes are on the crystal's structure and ground state.", "Another structure of this formula, one from OQMD in space group P4/mmm, lies 23 meV per atom below the crystal.", "In its magnetic order, a distortion strains the crystal by up to 1.4%, which is averaged out in the structure that is given."]}, "run_times": {"this_property": ["r²SCAN single point (16 atoms, 245 k-points, spin-polarised): 52 s on 4 vCPUs (Intel Xeon).", "NumPy and SciPy, dipolar sum over the spin density: 25 s on 4 vCPUs (Intel Xeon).", "r²SCAN single point with force-theorem magnetic anisotropy, continued from the converged state (16 atoms, 245 k-points, 1,960-point k-mesh for the non-self-consistent bands, spin-polarised): 6.9 min on 4 vCPUs (Intel Xeon).", "Together these used 33 vCPU-minutes."]}}